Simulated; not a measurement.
{"formula": "LaGa2Br5", "space_group": "C2/c", "property": "electric field gradients and quadrupole couplings", "method": {"name": "r²SCAN+rVV10", "program": "dft", "known_error": "In our tests on 74 crystals, 83 quadrupole couplings of various elements lay typically 10% from the measured ones, and within 25% four times in five, though small ones can be far off."}, "notes": ["The gradients are for atoms at rest. Vzz is the tensor's principal value of largest size. A coupling is the size of eQVzz/h, for the isotope's tabulated quadrupole moment Q (Stone, IAEA, INDC(NDS)-0833, 2021). A site's number counts its element's sites in the structure's order.", "The remaining notes are on the crystal's structure and ground state.", "The gap of a halide in r²SCAN+rVV10 is typically 25 to 35% too narrow, by our tests."], "caution": "Some of these results are doubtful; see the notes after them.", "values": {"sites": {"La": {"Vzz_1e21_V_per_m2": 7.01, "asymmetry": 0.57, "isotope": "139La", "quadrupole_coupling_size_MHz": 34.9, "highest_NQR_line_MHz": 7.22}, "Ga": {"Vzz_1e21_V_per_m2": -1.99, "asymmetry": 0.48, "isotope": "69Ga", "quadrupole_coupling_size_MHz": 8.22, "highest_NQR_line_MHz": 4.26}, "Br1": {"Vzz_1e21_V_per_m2": 9.64, "asymmetry": 0.91, "Vzz_axis": "along c", "isotope": "79Br", "quadrupole_coupling_size_MHz": 71.9, "highest_NQR_line_MHz": 40.7}, "Br2": {"Vzz_1e21_V_per_m2": 7.27, "asymmetry": 0.63, "Vzz_axis": "towards a neighbouring Ga", "isotope": "79Br", "quadrupole_coupling_size_MHz": 54.3, "highest_NQR_line_MHz": 28.9}, "Br3": {"Vzz_1e21_V_per_m2": -11.1, "asymmetry": 0.91, "Vzz_axis": "at 79° to its shortest bond (to Ga)", "isotope": "79Br", "quadrupole_coupling_size_MHz": 83.2, "highest_NQR_line_MHz": 47.0}}}, "structure": {"cell": {"a": 13.57, "b": 7.636, "c": 11.377, "beta": 113.23}, "sites": [["La", "4a", 0, 0, 0], ["Ga", "8f", 0.1038, 0.4908, 0.2149], ["Br", "4e", 0, 0.8857, 0.25], ["Br", "8f", 0.1132, 0.3253, 0.5003], ["Br", "8f", 0.1975, 0.1955, 0.1385]], "relaxed_in": "r²SCAN+rVV10", "starting_structure": "a calculated one from the Alexandria database"}, "ground_state": {"method": "r²SCAN+rVV10", "program": "dft", "energy_above_hull_meV_per_atom": 139, "magnetic_order": "none"}, "notes_on_the_results": {"notes": ["By Löwdin's projections, Br1's p orbital along the axis of Vzz holds 1.71 electrons, and the two across it 1.83 each on average; Br2's p orbital along the axis of Vzz holds 1.72 electrons, and the two across it 1.80 each on average; Br3's p orbital along the axis of Vzz holds 1.87 electrons, and the two across it 1.73 each on average. These counts move charge from anions to cations, so they compare only between sites with like neighbours, and to about 0.03 electron. In our tests an imbalance of under 0.2 electron followed the gradient poorly.", "Where the asymmetry is near 1, Vzz's sign and axis say little.", "The remaining notes are on the crystal's structure and ground state.", "The crystal's relaxation moved far from the starting structure."]}, "run_times": {"this_property": ["r²SCAN+rVV10 single point with electric field gradients (16 atoms, 75 k-points): 6 s on 16 vCPUs (AMD EPYC).", "r²SCAN+rVV10 single point (16 atoms, 75 k-points): 22 s on 16 vCPUs (Intel Xeon).", "Together these used 7.5 vCPU-minutes."]}}